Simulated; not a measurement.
{"formula": "Y2S3", "space_group": "P2_1/m", "property": "an insulator's quasiparticle gap, as photoemission measures it", "method": {"name": "a repeat of G₀W₀, starting from the crystal as relaxed in r²SCAN", "program": "VASP 6.6.1", "settings": {"start": "r²SCAN"}, "as_run": ["VASP couldn't repeat G₀W₀ from r²SCAN. Its runs for the basis gave no result. GW on this cell needed more memory than we give it."], "the_first_calculation_in_general": "One step of many-body perturbation theory corrects a starting functional's band edges for screened exchange and correlation. Excitons, phonons and spin–orbit coupling, which usually lower absorption edges, are left out. Started from r²SCAN it averaged 0.1 eV above 24 simple solids' measured gaps, and started from HSE06 0.3, scattering by 0.2. From r²SCAN, shallow filled d levels left gaps too narrow, by 1.4 eV in CuCl and 0.5 in ZnO, probably partly because our basis is incomplete. Our DFT code calculates the quasiparticle levels. Our own scripts extrapolate them in plane waves and k-points, interpolate the corrections onto the crystal's denser bands, and for heavy atoms may estimate spin–orbit coupling from its effect in r²SCAN."}, "values": {}, "structure": {"cell": {"a": 10.201, "b": 4.033, "c": 17.646, "beta": 98.63}, "sites": [["Y", "2e", 0.013, 0.25, 0.101], ["Y", "2e", 0.3112, 0.25, 0.4798], ["Y", "2e", 0.3126, 0.25, 0.7796], ["Y", "2e", 0.3757, 0.25, 0.0699], ["Y", "2e", 0.6702, 0.25, 0.7185], ["Y", "2e", 0.9513, 0.25, 0.3852], ["S", "2e", 0.1323, 0.25, 0.9687], ["S", "2e", 0.1816, 0.25, 0.3184], ["S", "2e", 0.2306, 0.25, 0.6273], ["S", "2e", 0.4484, 0.25, 0.9248], ["S", "2e", 0.4928, 0.25, 0.2319], ["S", "2e", 0.5491, 0.25, 0.5757], ["S", "2e", 0.7897, 0.25, 0.8687], ["S", "2e", 0.8619, 0.25, 0.2177], ["S", "2e", 0.8844, 0.25, 0.5327]], "relaxed_in": "r²SCAN", "starting_structure": "a measured one from the Crystallography Open Database"}, "notes_on_the_results": {"notes": ["VASP couldn't repeat G₀W₀ from r²SCAN. Its runs for the basis gave no result. GW on this cell needed more memory than we give it.", "On its main run's k-points VASP gives 2.71 eV and our DFT code 2.71. VASP's figure is set aside, since the two codes' PAW files differ in so small a basis."]}, "run_times": {"this_calculation": ["VASP, G₀W₀@r²SCAN quasiparticle energies with their ground state, 2 runs (30 atoms, 2 k-points): 37 min (1,740 bands, 100 eV screening cutoff) and 43 min (1,860 bands, 105 eV screening cutoff) on 60 vCPUs (Intel Xeon).", "VASP, G₀W₀@r²SCAN quasiparticle energies with their ground state, out of memory (30 atoms, 2 k-points, 165 eV screening cutoff): 37 min on 60 vCPUs (Intel Xeon).", "Together these used 117 vCPU-hours."]}}